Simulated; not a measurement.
{"formula": "BaSrCa2", "space_group": "Cm", "property": "Bader charges", "method": {"name": "r²SCAN, with Bader's analysis of the density", "program": "our DFT code", "known_error": "In our tests on over 100 crystals, our DFT code's and VASP's mean charges of an element differed by 0.01 e in the median, and by about 0.3 e at most, in perchlorates, where our DFT code's match a calculation with all the electrons."}, "notes": ["Sites are numbered by element in the order of the structure's list, and are given only where an element's atoms differ by 0.05 e or more.", "A Bader charge is not an oxidation state: in a salt it's usually smaller, and in an alloy it also counts how the atoms share the space.", "Our own script averages the atoms' charges, and gives any maximum of the density on a bond between two like atoms of a non-metal or metalloid to those atoms.", "Electrons between the atoms, as in an electride, count as an atom's unless the density has a maximum there."], "caution": "The crystal's structure or ground state is in some doubt; see the notes after the results.", "values": {"mean_charges_e": {"Ba": 0.48, "Sr": 0.61, "Ca": -0.55}, "charges_of_unlike_sites_e": {"Ca1": -0.48, "Ca2": -0.62}, "mean_basin_volumes_Å3": {"Ba": 47.2, "Sr": 40.2, "Ca": 59.5}}, "structure": {"cell": {"a": 13.808, "b": 4.137, "c": 7.319, "beta": 99.09}, "sites": [["Ba", "2a", 0, 0, 0], ["Sr", "2a", 0.2405, 0, 0.7278], ["Ca", "2a", 0.4921, 0, 0.4895], ["Ca", "2a", 0.7528, 0, 0.2482]], "relaxed_in": "r²SCAN", "starting_structure": "a calculated one from the Alexandria database"}, "ground_state": {"method": "r²SCAN", "program": "our DFT code", "energy_above_hull_meV_per_atom": 45, "magnetic_order": "none", "kind_of_order_is_decided_in_this_method": false}, "notes_on_the_results": {"notes": ["The remaining notes are on the crystal's structure and ground state.", "Another structure of this formula, one from Alexandria in space group Cmcm, lies 7 meV per atom below the crystal.", "A rougher run with a net moment of 1 μB held in the primitive cell lay 9.6 meV per atom lower, so a state with moments probably lies lower."]}, "run_times": {"this_property": ["Our DFT code, r²SCAN single point with Bader charges (4 atoms, 1,024 k-points): 19 s on 16 vCPUs (Intel Xeon)."]}}